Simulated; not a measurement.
{"series": "On fluorinated monoclinic ZrO₂(-111), with 18.0 F per nm², Si(CH₃)₃L hands one L to one Zr atom, and leaves with one of the surface's halogen atoms", "what_changes": "the ligand L", "about": "These values are gathered from the members' own records, and the series may have further members that aren't given here. A pair of members is compared in the methods that have both. The methods disagree on it if two put it in opposite orders, each by more than any stated margin, and it's otherwise too close to tell if one is within that margin. Signs are counted likewise. A percentage is null where the mean size is within the margin. Agreement between methods doesn't show that they're right.", "quantities": [{"quantity": "the barrier from the lowest earlier minimum on the surface to the saddle, in eV", "methods_and_checks": ["A model of a step in thermal atomic layer etching. Materials and reagents are varied systematically, so this pair needn't be a known or workable etch. A star marks what is bound to the surface. Each gas is the one written molecule, though some would condense or form dimers, as those of Al and Ga do strongly. Plane-wave PAW DFT on slabs in the DFT code, with no zero-point terms. A learned potential proposed the structures, r²SCAN+rVV10 converged them, and any other method is a single point on those. This sort missed our check against the temperatures at which chlorosilanes begin to exchange Cl for F on fluoride powders, which tests only an order. Over 14 cases, the path's highest point over the free reagent in r²SCAN+rVV10 put 16 of 22 like pairs (73%) in the measured order, where the mark was 75% and chance gives 50%. No other reagent or sort of surface was tested. Si(CH₃)₄, which doesn't react, lay above SiCl₄ on 5 of the 5 fluorides that have both values, where the mark was 5 of 6. No single step's measured barrier was found. RPBE has no dispersion term, so can put a state that dispersion binds, as it does a large adsorbed molecule, far too high. The methods' agreement is therefore also counted without it. A search with twice the effort and another seed led DFT to a highest saddle or a product over 0.1 eV lower in 8 of 28 repeated cases (by up to 1.19 eV), and to another sort of outcome in 3. On bare oxides alone, it found a lower one in 4 of 7. "], "members": [{"member": "CH₃", "note": "F* + Si(CH₃)₄ → CH₃* + SiF(CH₃)₃. Si goes to a terminal F that isn't bonded to that Zr atom. The path starts after a move of one of the surface's F, whose barrier is unknown. In r²SCAN+rVV10 this path's own products lie 0.2 eV above the saddle. It's on the prepared surface, which can rebuild to a lower form. Its own record lists a doubt.", "r²SCAN+rVV10": 1.59, "HSE06-D3(BJ)": 1.58, "rev-vdW-DF2": 1.63, "RPBE": 2.59, "ωB97M-V": 1.49}, {"member": "Cl", "note": "F* + SiCl(CH₃)₃ → Cl* + SiF(CH₃)₃. Si goes to a terminal F of the same Zr atom. In r²SCAN+rVV10 this path's own products lie 0.3 eV above the saddle. It's on the prepared surface, which can rebuild to a lower form. Its own record lists a doubt.", "r²SCAN+rVV10": 1.09, "HSE06-D3(BJ)": 1.14, "rev-vdW-DF2": 1.05, "RPBE": 1.27, "ωB97M-V": 1.11}, {"member": "NMe₂", "note": "No reliable value was found."}], "agreement": {"margin": 0.03, "all methods but RPBE": {"on_each_member's_sign": {"agree": 2, "disagree": 0}, "on_each_pair's_order": {"agree": 1, "disagree": 0}}, "all methods": {"on_each_member's_sign": {"agree": 2, "disagree": 0}, "on_each_pair's_order": {"agree": 1, "disagree": 0}}, "HSE06-D3(BJ) against r²SCAN+rVV10": {"on_each_member's_sign": {"agree": 2, "disagree": 0}, "on_each_pair's_order": {"agree": 1, "disagree": 0}, "mean_difference": 0.02, "mean_absolute_difference_as_percent_of_the_mean_size": 2.2, "mean_absolute_difference_in_changes_between_members_as_percent_of_their_mean_size": 12.0}, "rev-vdW-DF2 against r²SCAN+rVV10": {"on_each_member's_sign": {"agree": 2, "disagree": 0}, "on_each_pair's_order": {"agree": 1, "disagree": 0}, "mean_difference": 0.0, "mean_absolute_difference_as_percent_of_the_mean_size": 3.0, "mean_absolute_difference_in_changes_between_members_as_percent_of_their_mean_size": 16.0}, "ωB97M-V against r²SCAN+rVV10": {"on_each_member's_sign": {"agree": 2, "disagree": 0}, "on_each_pair's_order": {"agree": 1, "disagree": 0}, "mean_difference": -0.04, "mean_absolute_difference_as_percent_of_the_mean_size": 4.5, "mean_absolute_difference_in_changes_between_members_as_percent_of_their_mean_size": 24.0}, "RPBE against r²SCAN+rVV10": {"on_each_member's_sign": {"agree": 2, "disagree": 0}, "on_each_pair's_order": {"agree": 1, "disagree": 0}, "mean_difference": 0.59, "mean_absolute_difference_as_percent_of_the_mean_size": 44.0, "mean_absolute_difference_in_changes_between_members_as_percent_of_their_mean_size": 164.0}}}, {"quantity": "the saddle's energy from the gas, in eV", "methods_and_checks": ["A model of a step in thermal atomic layer etching. Materials and reagents are varied systematically, so this pair needn't be a known or workable etch. A star marks what is bound to the surface. Each gas is the one written molecule, though some would condense or form dimers, as those of Al and Ga do strongly. Plane-wave PAW DFT on slabs in the DFT code, with no zero-point terms. A learned potential proposed the structures, r²SCAN+rVV10 converged them, and any other method is a single point on those. This sort missed our check against the temperatures at which chlorosilanes begin to exchange Cl for F on fluoride powders, which tests only an order. Over 14 cases, the path's highest point over the free reagent in r²SCAN+rVV10 put 16 of 22 like pairs (73%) in the measured order, where the mark was 75% and chance gives 50%. No other reagent or sort of surface was tested. Si(CH₃)₄, which doesn't react, lay above SiCl₄ on 5 of the 5 fluorides that have both values, where the mark was 5 of 6. No single step's measured barrier was found. RPBE has no dispersion term, so can put a state that dispersion binds, as it does a large adsorbed molecule, far too high. The methods' agreement is therefore also counted without it. A search with twice the effort and another seed led DFT to a highest saddle or a product over 0.1 eV lower in 8 of 28 repeated cases (by up to 1.19 eV), and to another sort of outcome in 3. On bare oxides alone, it found a lower one in 4 of 7. "], "members": [{"member": "CH₃", "note": "F* + Si(CH₃)₄ → CH₃* + SiF(CH₃)₃. Si goes to a terminal F that isn't bonded to that Zr atom. The path starts after a move of one of the surface's F, whose barrier is unknown. In r²SCAN+rVV10 this path's own products lie 0.2 eV above the saddle. It's on the prepared surface, which can rebuild to a lower form. Its own record lists a doubt.", "r²SCAN+rVV10": 1.19, "HSE06-D3(BJ)": 1.08, "rev-vdW-DF2": 1.32, "RPBE": 2.87, "ωB97M-V": 1.06}, {"member": "Cl", "note": "F* + SiCl(CH₃)₃ → Cl* + SiF(CH₃)₃. Si goes to a terminal F of the same Zr atom. In r²SCAN+rVV10 this path's own products lie 0.3 eV above the saddle. It's on the prepared surface, which can rebuild to a lower form. Its own record lists a doubt.", "r²SCAN+rVV10": 0.49, "HSE06-D3(BJ)": 0.43, "rev-vdW-DF2": 0.57, "RPBE": 1.66, "ωB97M-V": 0.44}, {"member": "NMe₂", "note": "F* + Si(CH₃)₃(NMe₂) → NMe₂* + SiF(CH₃)₃. NMe₂ is dimethylamide. Si goes to a terminal F of the same Zr atom. No path was converged up to one of its minima, so a higher saddle may lie there. It's on the prepared surface, which can rebuild to a lower form. Its own record lists a doubt.", "r²SCAN+rVV10": 0.53, "HSE06-D3(BJ)": 0.48, "rev-vdW-DF2": 0.61, "RPBE": 1.86}], "agreement": {"margin": 0.03, "all methods but RPBE": {"on_each_member's_sign": {"agree": 3, "disagree": 0}, "on_each_pair's_order": {"agree": 3, "disagree": 0}}, "all methods": {"on_each_member's_sign": {"agree": 3, "disagree": 0}, "on_each_pair's_order": {"agree": 3, "disagree": 0}}, "HSE06-D3(BJ) against r²SCAN+rVV10": {"on_each_member's_sign": {"agree": 3, "disagree": 0}, "on_each_pair's_order": {"agree": 3, "disagree": 0}, "mean_difference": -0.0733, "mean_absolute_difference_as_percent_of_the_mean_size": 10.0, "mean_absolute_difference_in_changes_between_members_as_percent_of_their_mean_size": 8.6}, "rev-vdW-DF2 against r²SCAN+rVV10": {"on_each_member's_sign": {"agree": 3, "disagree": 0}, "on_each_pair's_order": {"agree": 3, "disagree": 0}, "mean_difference": 0.0967, "mean_absolute_difference_as_percent_of_the_mean_size": 13.1, "mean_absolute_difference_in_changes_between_members_as_percent_of_their_mean_size": 7.1}, "ωB97M-V against r²SCAN+rVV10": {"on_each_member's_sign": {"agree": 2, "disagree": 0}, "on_each_pair's_order": {"agree": 1, "disagree": 0}, "mean_difference": -0.09, "mean_absolute_difference_as_percent_of_the_mean_size": 10.7, "mean_absolute_difference_in_changes_between_members_as_percent_of_their_mean_size": 11.4}, "RPBE against r²SCAN+rVV10": {"on_each_member's_sign": {"agree": 3, "disagree": 0}, "on_each_pair's_order": {"agree": 3, "disagree": 0}, "mean_difference": 1.39, "mean_absolute_difference_as_percent_of_the_mean_size": 189.1, "mean_absolute_difference_in_changes_between_members_as_percent_of_their_mean_size": 72.9}}}, {"quantity": "the adsorption energy, in eV", "methods_and_checks": ["A model of a step in thermal atomic layer etching. Materials and reagents are varied systematically, so this pair needn't be a known or workable etch. A star marks what is bound to the surface. Each gas is the one written molecule, though some would condense or form dimers, as those of Al and Ga do strongly. Plane-wave PAW DFT on slabs in the DFT code, with no zero-point terms. A learned potential proposed the structures, r²SCAN+rVV10 converged them, and any other method is a single point on those. This sort missed our check against the temperatures at which chlorosilanes begin to exchange Cl for F on fluoride powders, which tests only an order. Over 14 cases, the path's highest point over the free reagent in r²SCAN+rVV10 put 16 of 22 like pairs (73%) in the measured order, where the mark was 75% and chance gives 50%. No other reagent or sort of surface was tested. Si(CH₃)₄, which doesn't react, lay above SiCl₄ on 5 of the 5 fluorides that have both values, where the mark was 5 of 6. No single step's measured barrier was found. RPBE has no dispersion term, so can put a state that dispersion binds, as it does a large adsorbed molecule, far too high. The methods' agreement is therefore also counted without it. A search with twice the effort and another seed led DFT to a highest saddle or a product over 0.1 eV lower in 8 of 28 repeated cases (by up to 1.19 eV), and to another sort of outcome in 3. On bare oxides alone, it found a lower one in 4 of 7. "], "members": [{"member": "CH₃", "note": "F* + Si(CH₃)₄ → CH₃* + SiF(CH₃)₃. It's on the prepared surface, which can rebuild to a lower form. Its own record lists a doubt.", "r²SCAN+rVV10": -0.39, "HSE06-D3(BJ)": -0.5, "rev-vdW-DF2": -0.32, "RPBE": 0.28, "ωB97M-V": -0.43}, {"member": "Cl", "note": "F* + SiCl(CH₃)₃ → Cl* + SiF(CH₃)₃. It's on the prepared surface, which can rebuild to a lower form. Its own record lists a doubt.", "r²SCAN+rVV10": -0.61, "HSE06-D3(BJ)": -0.71, "rev-vdW-DF2": -0.48, "RPBE": 0.4, "ωB97M-V": -0.66}, {"member": "NMe₂", "note": "F* + Si(CH₃)₃(NMe₂) → NMe₂* + SiF(CH₃)₃. NMe₂ is dimethylamide. It's on the prepared surface, which can rebuild to a lower form. Its own record lists a doubt. In the adsorbed complex, from which the barrier counts, Zr107 has moved 1.2 Å from its site and let go of O80, O88, O91 and F95, and F132 has swung aside to bridge to it. No path straight on from that complex was calculated, so the exchange may be easier there. ", "r²SCAN+rVV10": -1.3, "HSE06-D3(BJ)": -1.3, "rev-vdW-DF2": -1.17, "RPBE": -0.26}], "agreement": {"margin": 0.03, "all methods but RPBE": {"on_each_member's_sign": {"agree": 3, "disagree": 0}, "on_each_pair's_order": {"agree": 3, "disagree": 0}}, "all methods": {"on_each_member's_sign": {"agree": 1, "disagree": 2}, "on_each_pair's_order": {"agree": 2, "disagree": 1}}, "HSE06-D3(BJ) against r²SCAN+rVV10": {"on_each_member's_sign": {"agree": 3, "disagree": 0}, "on_each_pair's_order": {"agree": 3, "disagree": 0}, "mean_difference": -0.07, "mean_absolute_difference_as_percent_of_the_mean_size": 9.1, "mean_absolute_difference_in_changes_between_members_as_percent_of_their_mean_size": 12.1}, "rev-vdW-DF2 against r²SCAN+rVV10": {"on_each_member's_sign": {"agree": 3, "disagree": 0}, "on_each_pair's_order": {"agree": 3, "disagree": 0}, "mean_difference": 0.11, "mean_absolute_difference_as_percent_of_the_mean_size": 14.3, "mean_absolute_difference_in_changes_between_members_as_percent_of_their_mean_size": 6.6}, "ωB97M-V against r²SCAN+rVV10": {"on_each_member's_sign": {"agree": 2, "disagree": 0}, "on_each_pair's_order": {"agree": 1, "disagree": 0}, "mean_difference": -0.045, "mean_absolute_difference_as_percent_of_the_mean_size": 9.0, "mean_absolute_difference_in_changes_between_members_as_percent_of_their_mean_size": 4.5}, "RPBE against r²SCAN+rVV10": {"on_each_member's_sign": {"agree": 1, "disagree": 2}, "on_each_pair's_order": {"agree": 2, "disagree": 1}, "mean_difference": 0.907, "mean_absolute_difference_as_percent_of_the_mean_size": 118.3, "mean_absolute_difference_in_changes_between_members_as_percent_of_their_mean_size": 40.7}}}, {"quantity": "the reaction energy, in eV", "methods_and_checks": ["A model of a step in thermal atomic layer etching. Materials and reagents are varied systematically, so this pair needn't be a known or workable etch. A star marks what is bound to the surface. Each gas is the one written molecule, though some would condense or form dimers, as those of Al and Ga do strongly. Plane-wave PAW DFT on slabs in the DFT code, with no zero-point terms. A learned potential proposed the structures, r²SCAN+rVV10 converged them, and any other method is a single point on those. This sort missed our check against the temperatures at which chlorosilanes begin to exchange Cl for F on fluoride powders, which tests only an order. Over 14 cases, the path's highest point over the free reagent in r²SCAN+rVV10 put 16 of 22 like pairs (73%) in the measured order, where the mark was 75% and chance gives 50%. No other reagent or sort of surface was tested. Si(CH₃)₄, which doesn't react, lay above SiCl₄ on 5 of the 5 fluorides that have both values, where the mark was 5 of 6. No single step's measured barrier was found. RPBE has no dispersion term, so can put a state that dispersion binds, as it does a large adsorbed molecule, far too high. The methods' agreement is therefore also counted without it. A search with twice the effort and another seed led DFT to a highest saddle or a product over 0.1 eV lower in 8 of 28 repeated cases (by up to 1.19 eV), and to another sort of outcome in 3. On bare oxides alone, it found a lower one in 4 of 7. "], "members": [{"member": "CH₃", "note": "F* + Si(CH₃)₄ → CH₃* + SiF(CH₃)₃. It's on the prepared surface, which can rebuild to a lower form. The surface after is in the lowest form that was found with the ligand on that atom, and not the path's own. Its own record lists a doubt.", "r²SCAN+rVV10": 0.67, "rev-vdW-DF2": 0.71, "RPBE": 0.85, "HSE06-D3(BJ)": 0.62, "ωB97M-V": 0.65}, {"member": "Cl", "note": "F* + SiCl(CH₃)₃ → Cl* + SiF(CH₃)₃. It's on the prepared surface, which can rebuild to a lower form. The surface after is in the lowest form that was found with the ligand on that atom, and not the path's own. Its own record lists a doubt.", "r²SCAN+rVV10": 0.01, "rev-vdW-DF2": 0.04, "RPBE": 0.21, "HSE06-D3(BJ)": -0.02, "ωB97M-V": 0.02}, {"member": "NMe₂", "note": "F* + Si(CH₃)₃(NMe₂) → NMe₂* + SiF(CH₃)₃. NMe₂ is dimethylamide. It's on the prepared surface, which can rebuild to a lower form. The surface after is in the lowest form that was found with the ligand on that atom, and not the path's own. Its own record lists a doubt.", "r²SCAN+rVV10": -0.14, "rev-vdW-DF2": -0.15, "RPBE": 0.05, "HSE06-D3(BJ)": -0.21, "ωB97M-V": -0.07}], "agreement": {"margin": 0.03, "all methods but RPBE": {"on_each_member's_sign": {"agree": 2, "disagree": 0, "too_close_to_tell": 1}, "on_each_pair's_order": {"agree": 3, "disagree": 0}}, "all methods": {"on_each_member's_sign": {"agree": 1, "disagree": 1, "too_close_to_tell": 1}, "on_each_pair's_order": {"agree": 3, "disagree": 0}}, "rev-vdW-DF2 against r²SCAN+rVV10": {"on_each_member's_sign": {"agree": 2, "disagree": 0, "too_close_to_tell": 1}, "on_each_pair's_order": {"agree": 3, "disagree": 0}, "mean_difference": 0.02, "mean_absolute_difference_as_percent_of_the_mean_size": 9.8, "mean_absolute_difference_in_changes_between_members_as_percent_of_their_mean_size": 6.2}, "HSE06-D3(BJ) against r²SCAN+rVV10": {"on_each_member's_sign": {"agree": 2, "disagree": 0, "too_close_to_tell": 1}, "on_each_pair's_order": {"agree": 3, "disagree": 0}, "mean_difference": -0.05, "mean_absolute_difference_as_percent_of_the_mean_size": 18.3, "mean_absolute_difference_in_changes_between_members_as_percent_of_their_mean_size": 4.9}, "ωB97M-V against r²SCAN+rVV10": {"on_each_member's_sign": {"agree": 2, "disagree": 0, "too_close_to_tell": 1}, "on_each_pair's_order": {"agree": 3, "disagree": 0}, "mean_difference": 0.02, "mean_absolute_difference_as_percent_of_the_mean_size": 12.2, "mean_absolute_difference_in_changes_between_members_as_percent_of_their_mean_size": 11.1}, "RPBE against r²SCAN+rVV10": {"on_each_member's_sign": {"agree": 1, "disagree": 1, "too_close_to_tell": 1}, "on_each_pair's_order": {"agree": 3, "disagree": 0}, "mean_difference": 0.19, "mean_absolute_difference_as_percent_of_the_mean_size": 69.5, "mean_absolute_difference_in_changes_between_members_as_percent_of_their_mean_size": 2.5}}}]}